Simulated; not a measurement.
{"formula": "Zr6RhSb2", "space_group": "P-62m", "property": "optical response and colour of a metal", "method": {"name": "r²SCAN", "program": "dft", "known_error": "In our tests on 21 metals, its reflectance near 633 nm missed the measured one by 4 percentage points in the median, but by 19 to 28 in copper, TiN and AuAl₂, and in an earlier test by 38 in VN."}, "notes": ["The spectrum is that of independent particles, without local fields or spin–orbit coupling. The free electrons' damping isn't calculated, but taken as 0.1 eV. The transitions between bands are smeared by 0.1 eV, and their lifetimes, which would smooth peaks and dips, are left out.", "A reflectance is a flat surface's at normal incidence, and the colour is that of its mirror reflection in daylight. They and ε are means over polarisations. The film is free-standing and has that mean ε, and the sunlight is AM1.5G. The sphere is far smaller than the wavelength, and a value for a range is a mean over photon energy.", "The lowest plasmon is taken as the first energy at which ε₁ rises through zero with an ε₂ under 2, or under 5 if that zero is sharp. The strongest peak of energy loss can lie far higher. Over 8 eV ε₁ often grazes zero, so the plasmon can be many eV wide, and another zero could have counted. Its energy hasn't been tested against measurement."], "structure": {"cell": {"a": 7.875, "c": 3.648}, "sites": [["Zr", "3f", 0.4065, 0, 0], ["Zr", "3g", 0.7517, 0, 0.5], ["Rh", "1a", 0, 0, 0], ["Sb", "2d", "1/3", "2/3", 0.5]], "relaxed_in": "r²SCAN", "starting_structure": "a calculated one from the Open Quantum Materials Database"}, "values": {"unscreened_plasma_energy_of_free_electrons_eV": 3.32, "least_unscreened_plasma_energy_over_polarisations_eV": 2.05, "polarisation_of_plasmon_and_onset": "along c", "lowest_plasmon_eV": 16.77, "interband_onset_eV": null, "reflectance_percent": {"450 nm": 47, "550 nm": 54, "633 nm": 54, "650 nm": 54}, "permittivity_at_633_nm": {"ε1": 1.5, "ε2": 21}, "interband_ε2": {"0.5 eV": 48, "0.75 eV": 37, "1 eV": 30, "1.25 eV": 34, "1.5 eV": 34, "2 eV": 21, "3 eV": 13, "5 eV": 11}, "colour_CIELAB": {"L*": 78, "a*": -1, "b*": 6, "C*": 6}, "sunlight_absorbed_by_an_opaque_piece_percent": 44, "daylight_through_a_10_nm_film_percent": 23, "width_of_hyperbolic_range_eV": 0.0, "absorption_of_a_small_sphere_in_water_um2_per_um3": {"400 to 700 nm": 15, "700 to 1350 nm": 4.4}, "mean_interband_ε2_from_800_to_2500_nm": 35}, "ground_state": {"method": "r²SCAN", "program": "dft", "energy_above_hull_meV_per_atom": 0, "magnetic_order": "none"}, "notes_on_the_results": {"notes": ["The free electrons' plasma energy is 3.32 eV (2.1 across c and 5.0 along c). The plasmon is given for light polarised along c, where the crystal conducts best. That polarisation's ε₁ first rises through zero at 1.02 eV, but with an ε₂ of 26 that is too damped to count as a plasmon. The lowest zero that is sharp, or has little loss, is the plasmon at 16.77 eV.", "Up to 8 eV, the mean ε₂ of the transitions between bands has a local peak of 8.5 at 6.8 eV. For light polarised along c, the ε₂ of the transitions between bands is already over 1 at 0.3 eV, the lowest energy that is looked at, so no onset is given. A clear window, in which it stays under 1 just above the plasmon, is looked for only where the plasmon lies under 5 eV.", "At 633 nm, by axis, ε is 3.5 + 21i across c and −2.5 + 21i along c. Depending on the polarisation, it reflects 52% across c and 57% along c, a contrast of 4 points by the unrounded values.", "The absorption of a small sphere of it in water has no strong, clear peak between 0.5 and 5 eV, but rises to 50 μm² per μm³ by 5 eV. The sphere's plasmon needs ε₁ near −3.5 and a small ε₂.", "From 1.71 eV to 3.05 eV, ε₁ is negative for one polarisation and positive for another, and that is the widest of several such stretches. But to count as hyperbolic it has to be larger in size than ε₂ in both, and no such range is 0.05 eV wide. Within that stretch it comes nearest at 1.88 eV, where ε is 3.5 + 21i across c and −3.6 + 21i along c."]}, "run_times": {"this_property": ["r²SCAN single point with independent-particle optics (9 atoms, 432 k-points, 153 bands, k·p interpolation between the k-points): 2.2 min on 4 vCPUs (AMD EPYC)."]}}